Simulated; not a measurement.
{"property": "core-level binding energies and their shifts (XPS)", "surface": "bare InP(110)", "species": "EtSH (ethanethiol), adsorbed whole. Its S is bonded to 1 In of the surface.", "structure_from": "r²SCAN+rVV10 in our DFT code relaxed it, after a search with a learned potential. It's the lowest structure found in which the adsorbate stays whole, and its reactions, which may lead lower, weren't searched for. In that functional it lies at -1.06 eV from the clean slab and the free adsorbate.", "series": ["Core levels after adsorption of ethyl compounds, EtX, on bare InP(110), changing the head group X", "Core levels after adsorption of EtSH on the bare (110) faces of zinc-blende semiconductors, changing the compound"], "slab": "The slab was cut from the bulk crystal, with 5 atomic layers and a bare, relaxed back. The lowest 2 are held. Here its cell has 30 In, 30 P, 2 C, S and 6 H in all, on 1.47 nm², which makes 0.68 of the added species per nm².", "definition": "A binding energy is the energy that takes one electron out of that atom's core shell, with the other electrons relaxed and the nuclei held, as in the main line of an X-ray photoelectron spectrum (XPS). It counts from the clean face's vacuum level, with the substrate's own lines held where they are on the clean face, as spectra are aligned in practice. A measured spectrum counts from the sample's Fermi level, and so lies several eV lower, so it's the distances between the lines here, the substrate's included, that compare with one. A shift is this line less the other, so that a positive one is a higher binding energy. Its initial-state part is the change in the depth of the shell's Kohn–Sham level without a hole, and its final-state part is the rest, which is negative where the hole is better screened. Satellites, multiplets and vibrations are left out.", "method": "Plane-wave PAW DFT in VASP 6.6.1, in r²SCAN, HSE06 and PBEsol, all on that one structure, with a cutoff of 450 eV, real-space projectors, Gaussian smearing of 0.05 eV, a shifted 2×2 mesh, and the Coulomb kernel cut off across the vacuum. The PAW files are In_d, P_GW, C, S_GW and H. Each energy is the difference of two self-consistent total energies, with and without the hole (ΔSCF). The hole is spherical and has no spin, and the rest of the core is frozen. The runs have no spin. The electron leaves the slab. Our own classical correction turns the thin slab, with a hole in every cell, into a thick solid with one hole. It treats the hole as a charge in a layered dielectric (after Komsa and Pasquarello, Phys. Rev. Lett. 110, 095505, 2013), whose permittivity is the slab's own answer to a field in r²SCAN. With a hole the bands' fillings are held, with few or no empty bands, so VASP's warnings of too few bands and of their order are expected. The energy is minimised until a step gains under 3 meV, or for at most 16 steps (twice, if those still gain over 30), in PBEsol from the ground state's orbitals, and then in each other functional from the last one's. That aims at the state which grows out of the ground state, though where the hole pulls an empty level down, electrons can drift into it. HSE06 took one point of that mesh, plus r²SCAN's change from there to the whole mesh. Charges are Bader's, from critic2, and count the hole's own. They're only a rough guide to a shift, since a hole makes its atom's basin swell, and the border between two atoms of one element moves easily. So a species' gain of Bader electrons overstates what the hole draws from the slab, most of all where its atom is bonded to the surface. A bond here is a distance within about 0.4 Å of the sum of two covalent radii.", "scale": "The calculation gives only differences, so each functional is made to match one measured line of each element, which no shift depends on: S 2p3/2 at 170.2 eV in H2S gas (as given by Jolly, 1980); C 1s at 290.84 eV in CH4 gas (as given by Wang and Chong, 2025); In 3d5/2 at 443.9 eV from the Fermi level in indium (as given by the X-Ray Data Booklet), with HSE06 made to match r²SCAN on InMe3 gas instead; P 2p3/2 at 137.04 eV in PH3 gas (our estimate from the 136.87 eV of Perry et al., 1974, on a later calibration). ", "known_errors": "Our lab check was on bare and ended faces of Si, Ge, diamond and SiC, small organic molecules on Si and Ge, and bare III–V faces. r²SCAN missed 31 measured shifts between two lines of one element in one sample by 0.12 eV on average, or 25% of their mean size (HSE06 by 0.12 eV and PBEsol by 0.14 eV), and by 0.6 at most, and had the right sign in 24 of the 25 of 0.2 eV or more. It missed 6 distances between lines of unlike elements by 0.17 eV on average, or 0.06% (HSE06 by 0.16 eV and PBEsol by 0.24 eV), and by 0.3 at most. In a change of those from one species or surface to another it missed by 0.23 eV, or 25% of the changes' mean size. That met our own marks. It had no case like this one, with such a species on this sort of substrate, so these values' errors may be larger. The scale of In is set in a metallic crystal, and carries over to other materials less well. On such scales r²SCAN's binding energies of gases were off from measurements by -0.1 to +0.1 eV for Sn, -1.2 to -0.3 eV for Ti, -1.1 to -0.3 eV for Cr, +0.3 to +0.4 eV for Fe and +0.2 to +0.9 eV for Co (at most 0.3%), and no other element was tested. A distance between such a line and another element's has that error too, and shifts between like compounds should be surer. On the molecules by which we chose the PAW files, r²SCAN's shifts differed on average from those of all-electron PySCF, whose whole core relaxes, by 0.29 eV for S (6%; 6 molecules; 0.05 eV in the final-state part alone), 0.05 eV for C (1%; 10 molecules; 0.03 eV in the final-state part alone), 0.04 eV for In (2%; 3 molecules; 0.08 eV in the final-state part alone) and 0.25 eV for P (7%; 6 molecules; 0.10 eV in the final-state part alone). In tests on a few insulators and semiconductors, a line moved by 0.03 eV on average and 0.16 at most with the holes twice as far apart, at the same coverage (21 holes, in PBEsol); by 0.03 eV on average and 0.10 at most with a thicker slab (9 holes, in PBEsol); by 0.01 eV on average and 0.08 at most with a finer k-mesh (15 holes, in PBEsol); by 0.03 eV on average and 0.13 at most with a cutoff of 600 eV and exact projectors (9 holes, in r²SCAN). Between our thin slabs of one compound, the distance of the substrate's own lines from each other varies by up to about 0.4 eV (0.7 in SrTiO₃). No shift of a surface species from a free molecule was checked against measurements, and such a one also has the error of the face's vacuum level. The lines are for this coverage, and include the field of the species in the other cells. In three PBEsol tests outside metals, a quarter of the coverage moved a line by 0.14 to 0.37 eV, or 14 to 27% of the species' change to the vacuum level. A line also depends on its structure: bonds 0.02 Å shorter moved one molecule's Hf 4f by 0.22 eV.", "substrate": {"about": "Its own lines are of a hole on one atom near the clean slab's middle, which is only 4 Å under its outermost atoms, moved by their initial-state shifts to the mean of that element's atoms there.", "binding_energy_eV": {"In 3d5/2": {"r²SCAN": 449.21, "HSE06": 449.18, "PBEsol": 449.12}, "P 2p3/2": {"r²SCAN": 133.32, "HSE06": 133.34, "PBEsol": 133.51}}, "electronic_permittivity_in_the_slab's_middle_in_r²SCAN": 10.0, "change_of_the_vacuum_level_from_the_clean_face's_in_r²SCAN_eV": -0.47}, "lines": [{"line": "S 2p3/2", "atom": "S1", "which_is": "S in EtSH, bonded to H and C, and to In of the surface", "atoms_like_it_with_itself": 1, "bond_lengths_ang": {"H": [1.35], "C": [1.83], "surface In": [2.73]}, "height_over_the_clean_face's_outermost_heavy_atom_ang": 1.7, "binding_energy_eV": {"r²SCAN": 168.67, "HSE06": 168.69, "PBEsol": 168.6}, "shifts": [{"from": "free EtSH's S bonded to H and C", "eV": {"r²SCAN": -0.51, "HSE06": -0.5, "PBEsol": -0.62}, "initial-state_part_in_r²SCAN_eV": 1.83, "final-state_part_in_r²SCAN_eV": -2.34}], "in_r²SCAN": {"bader_charge_without_and_with_the_hole_e": [-0.08, -0.11], "species'_gain_of_bader_electrons_with_the_hole": 0.32, "correction_for_the_hole's_images_already_included_eV": 2.28}}, {"line": "C 1s", "atom": "C2", "which_is": "C in EtSH, bonded to 2 H, C and S", "atoms_like_it_with_itself": 1, "bond_lengths_ang": {"H": [1.09, 1.09], "C": [1.51], "S": [1.83]}, "height_over_the_clean_face's_outermost_heavy_atom_ang": 2.2, "binding_energy_eV": {"r²SCAN": 290.76, "HSE06": 290.79, "PBEsol": 290.7}, "shifts": [{"from": "free EtSH's C bonded to 2 H, C and S", "eV": {"r²SCAN": -0.78, "HSE06": -0.77, "PBEsol": -0.88}, "initial-state_part_in_r²SCAN_eV": 1.03, "final-state_part_in_r²SCAN_eV": -1.81}], "in_r²SCAN": {"bader_charge_without_and_with_the_hole_e": [-0.08, -1.09], "species'_gain_of_bader_electrons_with_the_hole": 0.23, "correction_for_the_hole's_images_already_included_eV": 2.41}}, {"line": "C 1s", "atom": "C3", "which_is": "C in EtSH, bonded to 3 H and C", "atoms_like_it_with_itself": 1, "bond_lengths_ang": {"H": [1.09, 1.09, 1.09], "C": [1.51]}, "height_over_the_clean_face's_outermost_heavy_atom_ang": 3.4, "binding_energy_eV": {"r²SCAN": 290.28, "HSE06": 290.26, "PBEsol": 290.23}, "shifts": [{"from": "free EtSH's C bonded to 3 H and C", "eV": {"r²SCAN": -0.62, "HSE06": -0.64, "PBEsol": -0.69}, "initial-state_part_in_r²SCAN_eV": 0.75, "final-state_part_in_r²SCAN_eV": -1.37}], "in_r²SCAN": {"bader_charge_without_and_with_the_hole_e": [0.01, -1.12], "species'_gain_of_bader_electrons_with_the_hole": 0.16, "correction_for_the_hole's_images_already_included_eV": 2.66}}, {"line": "In 3d5/2", "atom": "In4", "which_is": "surface In bonded to 3 P, and to S of the species", "atoms_like_it_with_itself": 1, "bond_lengths_ang": {"P": [2.54, 2.54, 2.54], "species S": [2.73]}, "height_over_the_clean_face's_outermost_heavy_atom_ang": -0.4, "binding_energy_eV": {"r²SCAN": 449.3, "HSE06": 449.28, "PBEsol": 449.2}, "shifts": [{"from": "the substrate's own line", "eV": {"r²SCAN": 0.08, "HSE06": 0.1, "PBEsol": 0.08}, "initial-state_part_in_r²SCAN_eV": -0.1, "final-state_part_in_r²SCAN_eV": 0.18}], "in_r²SCAN": {"bader_charge_without_and_with_the_hole_e": [0.92, 1.06], "correction_for_the_hole's_images_already_included_eV": 2.04}}], "agreement_of_the_functionals": {"shifts_whose_sign_they_agree_on": 3, "shifts_whose_sign_they_disagree_on": 0, "other_shifts_within_0.1_eV_of_zero_in_one_or_more": 1, "their_mean_span": "0.08 eV, or 16% of the shifts' mean size"}, "clean_face's_top_atoms'_binding_energies_in_r²SCAN_eV": ["In bonded to 3 P, 0.7 Å deep: 449.51"], "structure": {"about": "In Å, with z along the outward normal. The atoms with lines are numbered, and the rest of the species and the slab's nearest atoms follow.", "cell_ang": [[12.486, 0.0, 0.0], [0.0, 11.772, 0.0], [0.0, 0.0, 24.0]], "atoms": ["S1 0.00 0.00 0.00", "C2 -1.77 0.06 0.47", "C3 -2.08 -0.89 1.61", "In4 0.09 1.63 -2.19", "H -3.14 -0.81 1.87", "H -1.89 -1.92 1.31", "H -1.49 -0.66 2.49", "H -2.34 -0.18 -0.43", "H -1.95 1.10 0.73", "H -0.05 -1.19 -0.65", "P 0.11 -0.11 -4.05", "P 2.17 3.00 -1.74", "P -1.98 3.02 -1.75", "P -1.95 -2.91 -1.78", "P 2.19 -2.89 -1.76", "In -4.06 1.80 -2.40", "In 0.13 -4.16 -2.43"]}, "run_times": ["the ground state of a slab in VASP, in PBEsol and then r²SCAN, with its answer to a field (69 atoms): 1,069 s on 16 vCPUs (Intel Xeon).", "the ground state of a slab in VASP, in PBEsol and then r²SCAN and then HSE06 (69 atoms): 1,129 s on 16 vCPUs (AMD EPYC).", "a core hole of a slab in VASP, in PBEsol and then r²SCAN, 4 runs (69 atoms): 422 to 703 s each on 16 vCPUs (AMD EPYC, Intel Xeon).", "a core hole of a slab in VASP, in PBEsol and then r²SCAN and then HSE06, 4 runs (69 atoms): 959 to 1,356 s each on 16 vCPUs (AMD EPYC, Intel Xeon)."]}